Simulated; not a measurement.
{"formula": "CeCu4Al8", "space_group": "I4/mmm", "property": "Bader charges", "method": {"name": "r²SCAN, with Bader's analysis of the density", "program": "our DFT code", "known_error": "In our tests on over 100 crystals, our DFT code's and VASP's mean charges of an element differed by 0.01 e in the median, and by about 0.3 e at most, in perchlorates, where our DFT code's match a calculation with all the electrons."}, "notes": ["Sites are numbered by element in the order of the structure's list, and are given only where an element's atoms differ by 0.05 e or more.", "A Bader charge is not an oxidation state: in a salt it's usually smaller, and in an alloy it also counts how the atoms share the space.", "Our own script averages the atoms' charges, and gives any maximum of the density on a bond between two like atoms of a non-metal or metalloid to those atoms.", "Electrons between the atoms, as in an electride, count as an atom's unless the density has a maximum there.", "The remaining notes are on the crystal's structure and ground state.", "r²SCAN leaves the 4f electron of trivalent Ce at the Fermi level, which can make an insulator a metal. A partly filled 4f shell has several states in r²SCAN, and a calculation can end in one that is up to 0.1 eV per atom above the lowest.", "r²SCAN can give a metal moments that are too large, or that the real one lacks, and can choose the wrong order."], "caution": "The crystal's structure or ground state is in some doubt; see the notes after the results.", "values": {"mean_charges_e": {"Ce": 1.14, "Cu": -1.34, "Al": 0.53}, "charges_of_unlike_sites_e": {"Al1": 0.43, "Al2": 0.62}, "mean_basin_volumes_Å3": {"Ce": 20.5, "Cu": 17.9, "Al": 13.3}}, "structure": {"cell": {"a": 8.811, "c": 5.119}, "sites": [["Ce", "2a", 0, 0, 0], ["Cu", "8f", 0.25, 0.25, 0.25], ["Al", "8i", 0.3487, 0, 0], ["Al", "8j", 0.2785, 0.5, 0]], "relaxed_in": "r²SCAN", "starting_structure": "a calculated one from the Materials Project"}, "ground_state": {"method": "r²SCAN", "program": "our DFT code", "energy_above_hull_meV_per_atom": 0, "magnetic_order": "antiferromagnetic", "kind_of_order_is_decided_in_this_method": false}, "notes_on_the_results": {"notes": ["The remaining notes are on the crystal's structure and ground state.", "The magnetic order is undecided, since the lowest states are too close to rank with confidence."]}, "run_times": {"this_property": ["Our DFT code, r²SCAN single point with Bader charges (26 atoms, 240 k-points, spin-polarised): 93 s on 16 vCPUs (AMD EPYC)."]}}